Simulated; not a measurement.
{"formula": "C13H16I2N4O", "space_group": "P-1", "property": "Bader charges", "method": {"name": "r²SCAN+rVV10, with Bader's analysis of the density", "program": "our DFT code", "known_error": "In our tests on over 100 crystals, our DFT code's and VASP's mean charges of an element differed by 0.01 e in the median, and by about 0.3 e at most, in perchlorates, where our DFT code's match a calculation with all the electrons."}, "notes": ["Sites are numbered by element in the order of the structure's list, and are given only where an element's atoms differ by 0.05 e or more.", "A Bader charge is not an oxidation state: in a salt it's usually smaller, and in an alloy it also counts how the atoms share the space.", "Our own script averages the atoms' charges, and gives any maximum of the density on a bond between two like atoms of a non-metal or metalloid to those atoms.", "The values leave out spin–orbit coupling.", "The remaining notes are on the crystal's structure and ground state.", "In a crystal of molecules, the gap in r²SCAN+rVV10 was typically 35 to 45% narrower than by G₀W₀ in our tests.", "With spin–orbit coupling a gap in r²SCAN+rVV10 is usually too narrow, so it needn't be nearer the real one than the gap without."], "structure": {"cell": {"a": 7.702, "b": 10.423, "c": 10.434, "alpha": 102.4, "beta": 99.58, "gamma": 98.39}, "sites": [["C", "2i", 0.0161, 0.2168, 0.4137], ["C", "2i", 0.0565, 0.915, 0.6568], ["C", "2i", 0.0539, 0.9895, 0.3441], ["C", "2i", 0.0512, 0.7873, 0.9511], ["C", "2i", 0.0717, 0.6556, 0.9197], ["C", "2i", 0.1919, 0.885, 0.0305], ["C", "2i", 0.2287, 0.0294, 0.4163], ["C", "2i", 0.2537, 0.4844, 0.9335], ["C", "2i", 0.2556, 0.3909, 0.5552], ["C", "2i", 0.2936, 0.1604, 0.4864], ["C", "2i", 0.3374, 0.0641, 0.7896], ["C", "2i", 0.3533, 0.8494, 0.0798], ["C", "2i", 0.3662, 0.7147, 0.0476], ["H", "2i", 0.004, 0.886, 0.2915], ["H", "2i", 0.0312, 0.4254, 0.145], ["H", "2i", 0.061, 0.704, 0.5816], ["H", "2i", 0.0768, 0.1902, 0.0889], ["H", "2i", 0.1285, 0.4206, 0.8754], ["H", "2i", 0.1801, 0.9895, 0.0554], ["H", "2i", 0.1605, 0.4244, 0.6157], ["H", "2i", 0.269, 0.4507, 0.482], ["H", "2i", 0.2969, 0.8599, 0.717], ["H", "2i", 0.2974, 0.4532, 0.0252], ["H", "2i", 0.3137, 0.9553, 0.4181], ["H", "2i", 0.3561, 0.4813, 0.8726], ["H", "2i", 0.3863, 0.3979, 0.6174], ["H", "2i", 0.429, 0.1984, 0.5441], ["H", "2i", 0.4858, 0.6804, 0.0833], ["H", "2i", 0.4647, 0.0445, 0.1728], ["O", "2i", 0.2843, 0.1699, 0.8009], ["N", "2i", 0.1855, 0.2505, 0.4837], ["N", "2i", 0.2276, 0.6232, 0.9692], ["N", "2i", 0.2345, 0.9407, 0.7213], ["N", "2i", 0.4916, 0.949, 0.1573], ["I", "2i", 0.2204, 0.6575, 0.3303], ["I", "2i", 0.4549, 0.2855, 0.2301]], "relaxed_in": "r²SCAN+rVV10", "starting_structure": "a measured one from the Crystallography Open Database"}, "values": {"mean_charges_e": {"C": 0.42, "H": 0.16, "O": -1.24, "N": -1.34, "I": -0.69}, "charges_of_unlike_sites_e": {"C1": 0.51, "C2": 0.47, "C3": 0.0, "C4": 0.02, "C5": 0.44, "C6": -0.01, "C7": 0.01, "C8": 0.26, "C9": 0.25, "C10": 0.46, "C11": 2.0, "C12": 0.5, "C13": 0.54, "H1": 0.16, "H2": 0.16, "H3": 0.14, "H4": 0.11, "H5": 0.1, "H6": 0.08, "H7": 0.08, "H8": 0.11, "H9": 0.46, "H10": 0.09, "H11": 0.1, "H12": 0.08, "H13": 0.09, "H14": 0.15, "H15": 0.17, "H16": 0.46}, "mean_basin_volumes_Å3": {"C": 9.6, "H": 5.8, "O": 19.2, "N": 12.5, "I": 53.4}}, "ground_state": {"method": "r²SCAN+rVV10", "program": "our DFT code", "energy_above_hull_meV_per_atom": 191, "magnetic_order": "none"}, "run_times": {"this_property": ["Our DFT code, r²SCAN+rVV10 single point with Bader charges (72 atoms, 60 k-points): 47 s on 16 vCPUs (Intel Xeon)."]}}